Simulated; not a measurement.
{"material": "P6/mmm TaB₂(0001) on Fm-3m Co₂FeAl(111)", "family": "joints between two conductors", "design": {"substrate": "Co2FeAl", "film": "TaB2", "fit": 1}, "method": "One abrupt interface between two stoichiometric slabs in vacuum, at 0 K, with the film strained to the substrate. Indices are on the axes of each space group's standard setting. Each crystal was relaxed beforehand in r²SCAN+rVV10 in VASP. The learned potential PET-MAD ranked its faces and endings, and with D3 chose the arrangement, and but for magnetic metals and some other magnets set the film's thinning and inner displacements and each slab's far face, which DFT holds as they are. r²SCAN+rVV10 in our DFT code (PAW, 480 eV, dipole correction) relaxed up to 6 Å on each side of the interface, and the same atoms of each slab alone, for up to three pairs of endings. The values are those of the pair with the highest work of separation less the cost of its two cuts, which is the potential's less what the bare slabs gain in DFT.", "check_against_measurements": {"summary": "The works were compared with published values for 30 pairs. The 6 pairs of solid elements, whose values rest on estimated surface energies, were 0.27 J/m² off (root mean square), but the 24 of a metal on a carbide, nitride or boride, mostly measured as liquid drops and then raised by 28% (the median by which the solid metals' calculated surface energies exceed their liquids' measured surface tensions), were 1.3 J/m² too high on average, and their differences hardly beat predicting none (1.15 against 1.26 J/m²). The work functions of 41 faces, nearly all of elements, were 0.31 eV off, and 0.11 eV too low on average. Works between other compounds, and the distance, are unchecked. About a fifth of the library was added after this comparison: most of its magnets, ordered alloys and semimetals, every crystal of over 24 atoms, and those with Pr, Nd or a noble gas.", "properties": {"work of separation": {"bar": "missed, with an error in a change of 1.18 J/m², against a bar of 0.45 and 1.44 for predicting no change", "least_change_taken_as_resolved": "1.45 J/m²"}, "contact potential": {"bar": "missed, with an error in a change of 0.41 eV, against a bar of 0.30 and 0.82 for predicting no change", "least_change_taken_as_resolved": "0.45 eV"}}}, "warnings": ["Nothing tests how far the two crystals would react in time, or whether this interface could be grown. Other faces, endings or oxygen contents can give very different values."], "substrate": {"formula": "Co2FeAl", "space_group": "Fm-3m", "lattice_lengths_A": [5.644, 5.644, 5.644], "face": "(111)", "cells_in_the_ending": 1, "outer_planes_before_relaxing": "Co, Fe at 0.8 Å, Co at 1.6 Å, Al at 2.4 Å", "on_the_relaxed_bare_face": "each element's outermost atom lies at a depth of 0.0 Å for Co, 0.8 Å for Fe and 2.4 Å for Al", "bare_work_function_eV": 4.04}, "film": {"formula": "TaB2", "space_group": "P6/mmm", "lattice_lengths_A": [3.082, 3.082, 3.31], "face": "(0001)", "cells_in_the_ending": 1, "outer_planes_before_relaxing": "Ta, B₂ at 1.7 Å", "on_the_relaxed_bare_face": "each element's outermost atom lies at a depth of 0.0 Å for Ta and 1.6 Å for B", "note": "The lattice lengths are the unstrained crystal's, and the bare levels the strained film's.", "bare_work_function_eV": 4.94}, "fit": "7 cells of TaB₂(0001) on 4 of Co₂FeAl(111), with [1-540] along [10-1], in 55.2 Å² and 148 atoms; the film is strained by −2.1% and −2.1% in the plane and +2.1% along its normal", "values": {"work_of_separation_J_per_m2": 4.93, "shortest_distance_across_A": 2.28, "contact_potential_eV": 0.9}, "standard_errors": {}, "definitions": {"work_of_separation_J_per_m2": "The energy to part the interface into two relaxed slabs, with the film still strained.", "shortest_distance_across_A": "The shortest distance between an atom of the substrate and one of the film.", "contact_potential_eV": "The film's work function less the substrate's, on the bare faces that join."}, "search": ["the learned potential PET-MAD, with D3's dispersion, relaxed 48 placings of 6 pairs of endings, and has a work of separation of 5.24 J/m² for this one", "Co₂FeAl ends, before relaxing and in one cell of its face, in Co, Fe at 0.8 Å, Co at 1.6 Å, Al at 2.4 Å", "TaB₂ ends, before relaxing and in one cell of its face, in Ta, B₂ at 1.7 Å", "the potential has no spin, and was given Ni in place of Co and Cr in place of Fe", "in the search, ferromagnetic Co₂FeAl kept its bulk's structure throughout"], "other_endings": ["in the same DFT with Co₂FeAl ending in Fe, Co at 0.8 Å, Al at 1.6 Å, Co at 2.4 Å, which ranks 0.72 J/m² behind: contact potential +0.68 eV and work of separation 4.44 J/m², with a bare work function of 4.26 eV for Co₂FeAl and Ta–Fe nearest across (its joined cell's furthest atom, of Fe, moved 0.29 Å)", "in the same DFT with Co₂FeAl ending in Fe, Co at 0.8 Å, Al at 1.6 Å, Co at 2.4 Å and TaB₂ ending in B₂, Ta at 1.7 Å, which ranks 1.62 J/m² behind: contact potential +2.17 eV and work of separation 3.46 J/m², with a bare work function of 4.26 eV for Co₂FeAl, a bare work function of 6.43 eV for TaB₂ and B–Fe nearest across (its joined cell's furthest atom, of Fe, moved 0.28 Å)"], "bonding": "shortest distance across 2.28 Å (Ta–Co, the film's atom first); contacts within 1.17 times their covalent radii and 0.7 Å of both atoms' shortest: Ta–Co 23.6 per nm² at 2.28–2.88 Å, Ta–Fe 12.7 per nm² at 2.70–3.21 Å", "structure": {"cell_A": [[7.981, 0.0, 0.0], [-3.991, 6.912, 0.0], [0.0, 0.0, 40.32]], "symbols": "Al Co Fe Co Al Co Fe Co Al Co Fe Co Al Co Fe Co Al Co Fe Co Al Co Fe Co Al Co Fe Co Al Co Fe Co Al Co Fe Co Al Co Fe Co Al Co Fe Co Al Co Fe Co Al Co Fe Co Al Co Fe Co Al Co Fe Co Al Co Fe Co B B Ta B B Ta B B Ta B B Ta B B Ta B B Ta B B Ta B B Ta B B Ta B B Ta B B Ta B B Ta B B Ta B B Ta B B Ta B B Ta B B Ta B B Ta B B Ta B B Ta B B Ta B B Ta B B Ta B B Ta B B Ta B B Ta B B Ta B B Ta", "substrate_atoms": 64, "positions_from_the_learned_potential_A": [[2.0, 1.15, 7.27], [0.0, 2.3, 8.08], [0.0, 0.0, 8.9], [2.0, 1.15, 9.71], [0.0, 2.3, 10.52], [0.0, 0.0, 11.34], [2.0, 1.15, 12.15], [0.0, 2.3, 12.97], [0.0, 0.0, 13.78], [2.0, 1.15, 14.6], [-0.0, 2.3, 15.41], [0.0, 0.0, 16.23], [2.0, 1.15, 17.04], [-0.0, 2.3, 17.86], [0.0, 0.0, 18.67], [2.0, 1.15, 19.48], [-0.0, 4.61, 7.27], [-2.0, 5.76, 8.08], [-2.0, 3.46, 8.9], [-0.0, 4.61, 9.71], [-2.0, 5.76, 10.52], [-2.0, 3.46, 11.34], [-0.0, 4.61, 12.15], [-2.0, 5.76, 12.97], [-2.0, 3.46, 13.78], [-0.0, 4.61, 14.6], [-2.0, 5.76, 15.41], [-2.0, 3.46, 16.23], [-0.0, 4.61, 17.04], [-2.0, 5.76, 17.86], [-2.0, 3.46, 18.67], [-0.0, 4.61, 19.48], [5.99, 1.15, 7.27], [3.99, 2.3, 8.08], [3.99, 0.0, 8.9], [5.99, 1.15, 9.71], [3.99, 2.3, 10.52], [3.99, 0.0, 11.34], [5.99, 1.15, 12.15], [3.99, 2.3, 12.97], [3.99, 0.0, 13.78], [5.99, 1.15, 14.6], [3.99, 2.3, 15.41], [3.99, 0.0, 16.23], [5.99, 1.15, 17.04], [3.99, 2.3, 17.86], [3.99, 0.0, 18.67], [5.99, 1.15, 19.48], [3.99, 4.61, 7.27], [2.0, 5.76, 8.08], [2.0, 3.46, 8.9], [3.99, 4.61, 9.71], [2.0, 5.76, 10.52], [2.0, 3.46, 11.34], [3.99, 4.61, 12.15], [2.0, 5.76, 12.97], [2.0, 3.46, 13.78], [3.99, 4.61, 14.6], [2.0, 5.76, 15.41], [2.0, 3.46, 16.23], [3.99, 4.61, 17.04], [2.0, 5.76, 17.86], [2.0, 3.46, 18.67], [3.99, 4.61, 19.48], [2.94, 0.97, 33.05], [2.37, 2.61, 33.05], [4.08, 2.28, 31.39], [2.94, 0.97, 29.71], [2.37, 2.62, 29.71], [4.08, 2.29, 28.03], [2.94, 0.97, 26.34], [2.37, 2.62, 26.34], [4.08, 2.29, 24.65], [2.95, 0.99, 22.97], [2.38, 2.63, 22.97], [4.07, 2.29, 21.23], [0.66, 2.94, 33.05], [0.09, 4.59, 33.05], [1.8, 4.26, 31.39], [0.66, 2.95, 29.71], [0.09, 4.59, 29.71], [1.8, 4.26, 28.03], [0.66, 2.95, 26.34], [0.09, 4.59, 26.34], [1.8, 4.26, 24.66], [0.65, 2.97, 23.0], [0.09, 4.59, 22.97], [1.81, 4.24, 21.31], [-3.9, 6.89, 33.05], [-0.48, 1.63, 33.05], [1.23, 1.3, 31.39], [-3.9, 6.9, 29.71], [-0.48, 1.63, 29.71], [1.23, 1.3, 28.03], [-3.9, 6.9, 26.34], [-0.48, 1.63, 26.34], [1.24, 1.32, 24.66], [-3.9, 6.89, 23.1], [-0.51, 1.64, 23.04], [1.15, 1.29, 21.52], [-1.62, 4.92, 33.05], [-2.19, 6.56, 33.05], [-0.48, 6.23, 31.39], [-1.62, 4.92, 29.71], [-2.19, 6.57, 29.71], [-0.48, 6.24, 28.03], [-1.62, 4.92, 26.34], [-2.19, 6.57, 26.34], [-0.47, 6.24, 24.66], [-1.6, 4.91, 22.99], [-2.16, 6.58, 23.04], [-0.48, 6.28, 21.32], [5.79, 1.96, 33.05], [5.22, 3.6, 33.05], [-1.05, 3.27, 31.39], [5.79, 1.96, 29.71], [5.22, 3.6, 29.71], [-1.05, 3.28, 28.03], [5.79, 1.96, 26.34], [5.22, 3.6, 26.34], [-1.06, 3.28, 24.66], [5.76, 1.96, 22.97], [5.22, 3.59, 22.97], [-1.08, 3.26, 21.32], [1.23, 5.91, 33.05], [4.65, 0.64, 33.05], [6.36, 0.31, 31.39], [1.23, 5.91, 29.71], [4.65, 0.64, 29.71], [6.36, 0.31, 28.03], [1.23, 5.91, 26.34], [4.65, 0.64, 26.34], [6.34, 0.31, 24.66], [1.21, 5.89, 22.98], [4.64, 0.64, 22.97], [6.41, 0.26, 21.49], [3.51, 3.93, 33.05], [2.94, 5.58, 33.05], [4.65, 5.25, 31.39], [3.51, 3.93, 29.71], [2.94, 5.58, 29.71], [4.65, 5.25, 28.03], [3.51, 3.93, 26.34], [2.94, 5.58, 26.34], [4.66, 5.23, 24.66], [3.52, 3.92, 22.97], [2.94, 5.55, 23.03], [4.69, 5.31, 21.49]], "relaxed_positions_A": [[2.0, 1.15, 7.27], [0.0, 2.3, 8.08], [0.0, 0.0, 8.9], [2.0, 1.15, 9.71], [0.0, 2.3, 10.52], [0.0, 0.0, 11.34], [2.0, 1.15, 12.15], [0.0, 2.3, 12.97], [0.0, 0.0, 13.78], [2.0, 1.15, 14.59], [-0.0, 2.3, 15.43], [-0.0, 0.0, 16.26], [1.97, 1.18, 16.96], [-0.08, 2.29, 17.99], [0.0, 0.0, 18.78], [2.22, 0.96, 19.29], [0.0, 4.61, 7.27], [-2.0, 5.76, 8.08], [-2.0, 3.46, 8.9], [0.0, 4.61, 9.71], [-2.0, 5.76, 10.52], [-2.0, 3.46, 11.34], [0.0, 4.61, 12.15], [-2.0, 5.76, 12.97], [-2.0, 3.46, 13.78], [-0.0, 4.61, 14.6], [-2.0, 5.76, 15.43], [-1.99, 3.45, 16.25], [-0.0, 4.61, 17.01], [-1.97, 5.83, 17.98], [-2.09, 3.62, 18.7], [-0.0, 4.61, 19.38], [5.99, 1.15, 7.27], [3.99, 2.3, 8.08], [3.99, 0.0, 8.9], [5.99, 1.15, 9.71], [3.99, 2.3, 10.52], [3.99, 0.0, 11.34], [5.99, 1.15, 12.15], [3.99, 2.3, 12.97], [3.99, 0.0, 13.78], [5.99, 1.15, 14.59], [3.99, 2.3, 15.43], [3.98, -0.0, 16.24], [5.97, 1.12, 16.97], [3.99, 2.31, 17.96], [4.18, -0.0, 18.66], [6.02, 1.41, 19.3], [3.99, 4.61, 7.27], [2.0, 5.76, 8.08], [2.0, 3.46, 8.9], [3.99, 4.61, 9.71], [2.0, 5.76, 10.52], [2.0, 3.46, 11.34], [3.99, 4.61, 12.15], [2.0, 5.76, 12.97], [2.0, 3.46, 13.78], [3.99, 4.61, 14.59], [2.0, 5.76, 15.43], [2.0, 3.47, 16.24], [4.03, 4.61, 16.97], [2.05, 5.7, 17.98], [1.9, 3.29, 18.68], [3.72, 4.53, 19.3], [2.91, 0.96, 32.91], [2.34, 2.6, 32.9], [4.05, 2.28, 31.24], [2.91, 0.96, 29.56], [2.34, 2.61, 29.56], [4.05, 2.28, 27.88], [2.91, 0.96, 26.19], [2.34, 2.61, 26.19], [4.05, 2.28, 24.52], [2.91, 0.99, 22.79], [2.35, 2.62, 22.78], [4.04, 2.28, 20.85], [0.63, 2.93, 32.91], [0.06, 4.58, 32.9], [1.77, 4.25, 31.24], [0.63, 2.94, 29.56], [0.05, 4.58, 29.56], [1.77, 4.25, 27.88], [0.63, 2.94, 26.19], [0.06, 4.58, 26.19], [1.77, 4.25, 24.53], [0.63, 2.95, 22.83], [0.05, 4.58, 22.83], [1.77, 4.27, 21.19], [-3.93, 6.88, 32.91], [-0.51, 1.62, 32.9], [1.2, 1.29, 31.24], [-3.93, 6.89, 29.56], [-0.52, 1.62, 29.56], [1.2, 1.29, 27.88], [-3.94, 6.89, 26.19], [-0.51, 1.62, 26.19], [1.2, 1.3, 24.53], [-3.93, 6.88, 22.86], [-0.54, 1.62, 22.84], [1.15, 1.31, 21.26], [-1.65, 4.91, 32.91], [-2.22, 6.55, 32.9], [-0.51, 6.22, 31.24], [-1.65, 4.91, 29.56], [-2.23, 6.56, 29.56], [-0.51, 6.23, 27.88], [-1.65, 4.91, 26.19], [-2.22, 6.56, 26.19], [-0.52, 6.23, 24.52], [-1.64, 4.9, 22.83], [-2.22, 6.58, 22.85], [-0.54, 6.23, 21.2], [5.76, 1.95, 32.91], [5.19, 3.59, 32.9], [-1.08, 3.26, 31.24], [5.76, 1.95, 29.56], [5.19, 3.59, 29.56], [-1.08, 3.27, 27.88], [5.76, 1.95, 26.19], [5.19, 3.59, 26.19], [-1.09, 3.26, 24.52], [5.73, 1.94, 22.78], [5.18, 3.57, 22.78], [-1.07, 3.25, 21.19], [1.2, 5.9, 32.91], [4.62, 0.63, 32.9], [6.33, 0.3, 31.24], [1.2, 5.9, 29.56], [4.62, 0.63, 29.56], [6.33, 0.3, 27.88], [1.2, 5.9, 26.19], [4.62, 0.63, 26.19], [6.32, 0.3, 24.53], [1.19, 5.89, 22.83], [4.6, 0.65, 22.78], [6.33, 0.25, 21.25], [3.48, 3.92, 32.91], [2.91, 5.57, 32.9], [4.62, 5.24, 31.24], [3.48, 3.92, 29.56], [2.91, 5.57, 29.56], [4.62, 5.24, 27.88], [3.48, 3.92, 26.19], [2.91, 5.57, 26.19], [4.62, 5.23, 24.52], [3.49, 3.9, 22.78], [2.92, 5.55, 22.84], [4.66, 5.27, 21.24]], "largest_force_eV_per_A": 0.074}, "run_times": ["structure search with the learned potential PET-MAD and D3 (148 atoms): 183 s on 16 vCPUs (Intel Xeon).", "r²SCAN+rVV10 relaxation of a slab in our DFT code, 7 runs (64 to 148 atoms): 104 to 2,760 s each on 16 vCPUs (AMD EPYC, Intel Xeon).", "r²SCAN+rVV10 single point of a slab in our DFT code, 3 runs (148 atoms): 775 to 1,396 s each on 60 vCPUs (AMD EPYC, Intel Xeon).", "r²SCAN+rVV10 single point of a slab in our DFT code, 4 runs (64 to 84 atoms): 106 to 578 s each on 16 vCPUs (AMD EPYC, Intel Xeon)."]}